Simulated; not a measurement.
{"formula": "Cs3ScU2Te6", "space_group": "C2/m", "property": "Bader charges", "method": {"name": "r²SCAN+rVV10, with Bader's analysis of the density", "program": "our DFT code", "known_error": "In our tests on over 100 crystals, our DFT code's and VASP's mean charges of an element differed by 0.01 e in the median, and by about 0.3 e at most, in perchlorates, where our DFT code's match a calculation with all the electrons."}, "notes": ["A Bader charge is not an oxidation state: in a salt it's usually smaller, and in an alloy it also counts how the atoms share the space.", "Our own script averages the atoms' charges, and gives any maximum of the density on a bond between two like atoms of a non-metal or metalloid to those atoms.", "The values leave out spin–orbit coupling.", "The remaining notes are on the crystal's structure and ground state.", "A partly filled 5f shell has several states in r²SCAN, and a calculation can end in one that is up to 0.1 eV per atom above the lowest, with another gap and another ranking of the magnetic orders.", "The ground state's moments on uranium are the spins alone, without the orbital moments that spin–orbit coupling brings. The real moments on uranium, and their order, may be quite different, or they may vanish.", "With spin–orbit coupling a gap in r²SCAN+rVV10 is usually too narrow, so it needn't be nearer the real one than the gap without.", "r²SCAN+rVV10 can choose the wrong magnetic order, or give one to a crystal that really has none."], "caution": "The crystal's structure or ground state is in some doubt; see the notes after the results.", "structure": {"cell": {"a": 7.856, "b": 13.6, "c": 9.23, "beta": 106.5}, "sites": [["Cs", "2a", 0, 0, 0], ["Cs", "4g", 0, 0.3269, 0], ["Sc", "2d", 0, 0.5, 0.5], ["U", "4h", 0, 0.1659, 0.5], ["Te", "4i", 0.2494, 0, 0.6937], ["Te", "8j", 0.221, 0.3423, 0.6903]], "relaxed_in": "r²SCAN+rVV10", "starting_structure": "a calculated one from the Alexandria database"}, "values": {"mean_charges_e": {"Cs": 0.75, "Sc": 1.72, "U": 1.72, "Te": -1.24}, "mean_basin_volumes_Å3": {"Cs": 40.1, "Sc": 12.5, "U": 24.8, "Te": 48.4}}, "ground_state": {"method": "r²SCAN+rVV10", "program": "our DFT code", "energy_above_hull_meV_per_atom": 0, "magnetic_order": "ferromagnetic", "kind_of_order_is_decided_in_this_method": false}, "notes_on_the_results": {"notes": ["The remaining notes are on the crystal's structure and ground state.", "The magnetic order is undecided, since the states that were compared may fill their orbitals differently.", "In r²SCAN+rVV10, a gap as narrow as this crystal's is often half the real one, or less."]}, "run_times": {"this_property": ["Our DFT code, r²SCAN+rVV10 single point with Bader charges (12 atoms, 100 k-points, spin-polarised): 22 min on 16 vCPUs (Intel Xeon)."]}}